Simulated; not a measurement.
{"formula": "Tl2PaPuS4", "space_group": "P2/m", "property": "orbital make-up of the electronic states", "method": {"name": "r²SCAN+rVV10, with Löwdin's projections of the states", "program": "our DFT code", "known_error": "In our tests on 61 crystals, our DFT code and VASP agreed within 0.05 eV on a centre and 1 point on a share nine times in ten, but another choice of orbitals often changes a share by 10 to 60% of itself, and typically moves a centre by 0.1 eV, or by 0.3 for an early metal's d and 0.7 for a metal's p."}, "notes": ["Our DFT code projects the states on free atoms' orbitals, made orthogonal by Löwdin's method, and our own script averages over energy, so counts and shares are approximate.", "A shell's centre is the mean energy of the middle 80% of its filled states, over all its element's atoms, and its marks are the means around their 10% and 90% points. Its count includes its share of the bonds, so a formally empty shell has one too.", "In reality the 5f states of Pa and Pu are much changed by spin–orbit coupling and by correlation, which are left out, so their figures are only a rough guide.", "Densities of states are of both spins, and are converged to about 5%, except beside narrow peaks and in dips. Those at the Fermi level are averaged over about 0.1 eV, so beside a steep edge they take in its tail.", "The rest of the states lies in shells that aren't named, such as most elements' outer s, or in no orbital, as between the atoms. Most metals' empty p shells aren't projected on, so their neighbours' counts and shares take in part of that weight.", "The d shells of Pa and Pu are wide enough to take in part of the neighbours' states, so their weight in the filled states and at the Fermi level can be too high.", "These states are calculated without spin–orbit coupling, which would split Tl 6p.", "The remaining notes are on the crystal's structure and ground state.", "Few compounds of Pa have been made, so a missing competing phase is likelier than usual.", "A partly filled 5f shell has several states in r²SCAN, and a calculation can end in one that is up to 0.1 eV per atom above the lowest, with another gap and another ranking of the magnetic orders.", "The ground state's moments on protactinium and plutonium are the spins alone, without the orbital moments that spin–orbit coupling brings. The real moments on protactinium and plutonium, and their order, may be quite different, or they may vanish.", "r²SCAN puts the filled 5f levels of protactinium and plutonium too high and the empty ones too low, which can close a gap.", "r²SCAN+rVV10 can give a metal moments that are too large, or that the real one lacks, and can choose the wrong order."], "caution": "The crystal's structure or ground state is in some doubt; see the notes after the results.", "values": {"filled_shells": {"Tl 6s": {"electrons_per_atom": 1.9, "centre_eV": -5.87, "lower_mark_eV": -7.5, "upper_mark_eV": -2.8}, "Tl 6p": {"electrons_per_atom": 0.9, "centre_eV": null, "lower_mark_eV": null, "upper_mark_eV": -2.1}, "Pa 6d": {"electrons_per_atom": 2.4, "centre_eV": null, "lower_mark_eV": null, "upper_mark_eV": -1.9}, "Pa 5f": {"electrons_per_atom": 1.8, "centre_eV": -1.34, "lower_mark_eV": -4.1, "upper_mark_eV": -0.2}, "Pu 6d": {"electrons_per_atom": 1.9, "centre_eV": null, "lower_mark_eV": null, "upper_mark_eV": -2.1}, "Pu 5f": {"electrons_per_atom": 5.5, "centre_eV": -0.9, "lower_mark_eV": -2.2, "upper_mark_eV": -0.3}, "S 3p": {"electrons_per_atom": 4.4, "centre_eV": -4.03, "lower_mark_eV": -5.6, "upper_mark_eV": -3.0}}, "states_at_the_fermi_level_per_eV_per_atom": 0.3, "mean_states_per_eV_per_atom_in_ranges_from_the_fermi_level": {"−1.5 to 0 eV": 0.57, "−0.3 to 0 eV": 0.66, "0 to 0.3 eV": 0.46, "0 to 1.5 eV": 1.24}, "shares_at_the_fermi_level_percent": {"Pu 5f": 40, "Pa 5f": 30, "Pa 6d": 13, "Pu 6d": 6, "S 3p": 5, "Tl 6p": 3, "the rest": 3}, "states_at_the_fermi_level_per_eV_per_atom_of_its_element": {"Tl 6s": 0.001, "Tl 6p": 0.032, "Pa 6d": 0.3, "Pa 5f": 0.72, "Pu 6d": 0.15, "Pu 5f": 0.96, "S 3p": 0.03}}, "structure": {"cell": {"a": 7.014, "b": 4.031, "c": 7.873, "beta": 107.11}, "sites": [["Tl", "1a", 0, 0, 0], ["Tl", "1e", 0.5, 0.5, 0], ["Pa", "1f", 0, 0.5, 0.5], ["Pu", "1g", 0.5, 0, 0.5], ["S", "2m", 0.2266, 0, 0.7015], ["S", "2n", 0.2564, 0.5, 0.2973]], "relaxed_in": "r²SCAN+rVV10", "starting_structure": "a calculated one from the Alexandria database"}, "ground_state": {"method": "r²SCAN+rVV10", "program": "our DFT code", "energy_above_hull_meV_per_atom": 92, "magnetic_order": "antiferromagnetic", "kind_of_order_is_decided_in_this_method": false}, "notes_on_the_results": {"notes": ["Part of Tl 6p lies far down, among the s bands, which pull its lower mark down to −13.4 eV, and can pull its centre too, which comes out at −5.62 eV, so neither is given as a value.", "Part of Pa 6d lies far down, among the s bands, which pull its lower mark down to −13.8 eV, and can pull its centre too, which comes out at −5.59 eV, so neither is given as a value.", "Part of Pu 6d lies far down, among the s bands, which pull its lower mark down to −13.8 eV, and can pull its centre too, which comes out at −5.84 eV, so neither is given as a value.", "Energies are from the Fermi level, and states are counted down to −12 eV, or −17 for Tl 6s, Tl 6p, Pa 6d, Pu 6d and S 3p. A shell may have gaps between its marks, so its centre is a mean and needn't be a level. Weight in a distant band can pull a mark far out, and the centre too.", "Within 1.5 eV of the Fermi level the density of states, per eV and atom and averaged over about 0.1 eV, is highest (1.75) at +1.40 eV. Within 1.5 eV of the Fermi level it is lowest (0.17) at −0.75 eV.", "The remaining notes are on the crystal's structure and ground state.", "The magnetic order is undecided, since the lowest states are too close to rank with confidence.", "Spin–orbit coupling takes the ground state's density of states at the Fermi level from 0.30 to 0.42 per eV per atom."]}, "run_times": {"this_property": ["Our DFT code, r²SCAN+rVV10 single point with density of states (16 atoms, 135 k-points, 800-point k-mesh for the density of states, spin-polarised): 3.4 min on 16 vCPUs (AMD EPYC)."]}}